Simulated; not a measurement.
{"material": "amorphous SiO₂/largely crystalline HfO₂ with an oxide layer of 50% Dy and 50% Mg", "family": "dipole layers between amorphous silica and largely crystalline hafnia", "design": {"dopant": "Mg", "codopant": "Dy", "share": 50}, "added_cations_1e14_per_cm2": {"Dy": 3.63, "Mg": 3.63}, "method": "Learned potentials made this structure. NEP89 quenched the two films, and PET-MAD relaxed them, and then, with every mass set to 25 u, melted the middle of the stack at 5000 K, held it at 3200 K for 4.5 ps, cooled it to 1400 K in 9 ps and then to 100 K, and relaxed it. r²SCAN in our DFT code at 500 eV (PAW, Γ point, dipole correction) then relaxed it for up to 12 steps, towards 0.12 eV/Å. Atoms tagged 0 stayed where the potentials put them, and those tagged 2 moved as one body. The undoped stacks' and crystalline oxides' values were calculated beforehand in our DFT code, with the same PAW files. A threshold shift is the vacuum step of a blank, which is the same stack with a layer of HfO₂, less this stack's. The learned potential is poor for open 4f shells, so it melted Y in place of Dy, and only the DFT relaxation tells the two apart. There Dy is trivalent, with its 4f electrons held in the core, so their levels are left out of the gap.", "check_against_measurements": {"summary": "This method missed its check against measured shifts twice. At first, against the stack with no layer, only three of La, Al, Y, Mg and Sc had the right sign, where four were asked. The blank was brought in after that, and Ti, Ta, Sr and three lanthanides were tried, the last with Y standing in for them in the melt. Differences between layers were then 0.32 V off (root mean square), where 0.25 was allowed and predicting no change gives 0.44. Against the blank, ten of the 11 shifts were too negative, and two of the three measured as positive weren't reproduced. The most negative shift was about twice the largest reported for it, and for the four new elements with negative measured shifts, differences were no better than predicting none. So the check supports a large change's direction, and not its size. Most measured doses are unknown, and two values are inferred from abstracts. The other elements, and the gap, thickness and energy, are unchecked.", "properties": {"threshold shift": {"bar": "missed, with differences between layers 0.32 V off, where 0.25 was allowed and predicting no change gives 0.44, and two of three measured positive shifts not reproduced", "least_change_taken_as_resolved": "0.75 V"}}}, "limits": "There is no silicon channel, gate metal or fixed charge, and the layer was put at the interface by hand. The potentials have no explicit long-range electrostatics. PET-MAD's energies favour large dipoles more than r²SCAN's do, so it probably exaggerates differences between layers. The slab's free faces can set its gap. The melt's height is fixed by an assumed volume for each oxide, which the added thickness mostly repeats.", "caution": "Some of these results are doubtful; see the notes after them.", "zero_of_the_shifts": "The blank only adds HfO₂ to HfO₂, which should shift nothing, yet its vacuum step lies 0.26 ± 0.05 V from that of the stack with no layer, for an unknown cause. So the zero of these shifts is unsure by about that much, and those from the blank were mostly more negative than the measured ones.", "cells": 128, "threshold_shift_V": {"mean": -0.388, "standard_error": 0.078}, "added_thickness_angstrom": {"mean": 2.02, "standard_error": 0.023}, "slab_gap_r2SCAN_plus_HSE06_opening_eV": {"mean": 4.938, "standard_error": 0.038}, "energy_per_cation_from_crystalline_oxide_eV": {"mean": 0.028, "standard_error": 0.031}, "single_cells_shifts_V": [-0.16, -0.74, -0.59, -0.91, -2.18, 0.04, -0.12, -1.34, -1.14, -0.46, -0.81, -1.33, 0.41, -0.83, 0.2, 0.55, -1.38, -1.08, 1.68, -0.57, 0.04, 0.57, -0.08, 0.17, 0.38, -0.68, -1.92, 0.43, -1.45, -1.25, -0.74, -2.15, -0.78, 1.82, 0.99, -0.59, -0.83, -0.37, -0.28, 0.29, -0.34, 0.16, -1.12, -1.12, -0.05, -0.12, -1.65, 0.3, -0.08, -2.47, 0.9, -0.49, 0.57, 0.32, 0.28, -0.77, 0.11, 0.04, -0.19, -0.54, 0.8, -1.39, 0.8, -0.66, -0.24, -0.72, 0.31, 0.18, -0.62, 0.55, 0.51, 0.3, 1.03, 0.92, 0.16, -2.33, -0.14, 0.28, -2.54, -0.88, -0.73, 0.56, -1.41, -0.41, 1.24, -1.23, -0.22, -0.57, -0.03, -0.97, -1.21, -1.09, -0.65, 0.64, -0.75, -0.34, -2.03, 1.11, -1.17, -0.55, -1.7, -0.59, 0.83, -1.0, -0.37, -0.04, -0.01, 0.51, -0.32, -2.57, -0.07, -0.73, -2.09, -0.4, -0.19, -0.68, -1.41, -1.02, -0.0, 0.2, -0.38, -1.48, 0.9, 0.32, -0.95, -0.44, 1.04, -0.16], "report": "Means over 128 cells, each ± its standard error. Of its oxygens, 49% also bind Si and 57% Hf. Its depths have a standard deviation of 1.8 Å.\nMg: effective coordination number 4.2, with Mg–O bonds of 2.02 Å. Of its oxygens, 52% also bind Si and 55% Hf. Its depths have a standard deviation of 2.3 Å.\nAgainst the stack with no layer, Si–O–Si bridges change by −3.1 ± 0.2 a cell, and oxygens on just one Si by +6.3 ± 0.4. Against the blank, whose HfO₂ itself opens about two bridges, they change by −1.1 ± 0.2 and +2.2 ± 0.4.\nThickness added to the stack with no layer: +2.02 ± 0.02 Å. The melt was held 2.12 Å taller, by an assumed 29.1 Å³ for each added cation with its oxygen, so this thickness mostly repeats an input.\nGap of the whole slab: 4.94 ± 0.04 eV, against 5.09 in the blank. It is r²SCAN's mean of 3.92 eV, plus the 1.01 eV that HSE06 adds in 4 of the cells.\nIn r²SCAN the highest filled state lies 95% on O, with 26% in the two unmelted outer layers. In r²SCAN the lowest empty state lies 47% on O, 43% on Hf, with 61% in the two unmelted outer layers. A state's shares are as our DFT code divides it among the atoms, and another division would give other shares.\nEnergy to take in a cation from Dy₂O₃ (space group 206, relaxed in r²SCAN in VASP) and MgO (space group 225, relaxed in r²SCAN in VASP): +0.03 ± 0.03 eV. It includes what the fast quench leaves in the glass.\nThe learned potential is poor for open 4f shells, so it melted Y in place of Dy, and only the DFT relaxation tells the two apart. There Dy is trivalent, with its 4f electrons held in the core, so their levels are left out of the gap.\nr²SCAN's root mean square force on the melted atoms was 0.19 eV/Å before it relaxed them. The largest force left in a cell has a median of 0.10 eV/Å, and is at most 1.97.", "notes_on_the_results": {"known_limit": "Where our DFT code holds a lanthanide's 4f shell in the core, it uses pslibrary's PAW files with an added f projector. That projector was set by agreement with VASP, so a repeat in VASP isn't wholly independent. "}, "run_times": ["melt and quench of 2 cells with the learned potential PET-MAD, 64 runs (162 atoms): 2,444 to 7,464 s each on 4 vCPUs (AMD EPYC, Intel Xeon).", "r²SCAN relaxation in our DFT code, 128 runs (162 atoms): 111 to 1,557 s each on 16 vCPUs (AMD EPYC, Intel Xeon).", "HSE06 single point in our DFT code, 4 runs (162 atoms): 434 to 1,188 s each on 16 vCPUs (AMD EPYC, Intel Xeon)."]}